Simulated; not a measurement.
{"material": "amorphous Sr₀.₇Si₀.₃O₁.₃ on GaN", "family": "amorphous insulators on GaN and silicon carbide", "design": {"channel": "GaN", "host": "Sr", "guest": "Si", "share": 0.3, "nitrogen": 0}, "what": "one periodic stack of amorphous Sr₀.₇Si₀.₃O₁.₃ and GaN(0001), with two interfaces", "formula": "Ga120Sr35H18N120O74Si15", "method": "Quenched from the melt with the learned potential PET-MAD, and partly relaxed in r²SCAN with the channel's inner planes held. The barriers use this stack's line-up, HSE06 edges for the channel, and dielectric-dependent PBE0 edges for the vibrating glass. The channel is two mirrored halves, whose backs are capped with hydrogen and face each other across a gap.", "check_against_measurements": {"summary": "Barriers for holes were compared with 18 photoemission values from three groups, mostly of simple oxides on GaN. A change of insulator within one group's values was 0.63 eV off, against 1.03 eV for predicting no change, but among the metal oxides alone it was hardly better than predicting no change. Barriers for electrons failed the same check (1.6 eV off, no better than no change), and oxynitrides, the interface's own dipole and the other properties are unchecked.", "properties": {"barrier for holes": {"bar": "missed, with an error in a change of 0.63 eV, where 0.5 was allowed and predicting no change gives 1.03", "least_change_taken_as_resolved": "0.65 eV"}}, "failed": {"barrier for electrons": "an error in a change of 1.63 eV, against a bar of 0.50 and 1.60 for predicting no change"}}, "known_limit": "Against 12 measured cases on GaN and SiC, ten of this method's conduction edges were within about 0.8 eV, as often high as low. MgO's was about 3 eV too low, and that of an oxide of Al and Ti 1.5 eV too high. So a change in the barrier for electrons between insulators was no better than predicting none.", "caveats": ["By our own rule, a cell is partly crystallised if its cations' strongest Bragg peak is over half a perfect crystal's. Glassy ones have 0.15 to 0.4 of it, and some lie between.", "The hybrid's gaps of these glasses can miss those of real films by about 2 eV either way. Silica's is 9.9 eV against a measured 8.9 (Afanas'ev and Stesmans, 2000), and MgO's barriers on GaN are 2.3 eV for holes and 0.1 for electrons, against a measured 1.2 and 2.8 (Supardan and colleagues, 2019)."], "quench_ps": 13.8, "partly_crystallised": false, "strongest_bragg_peak_of_the_cations": 0.173, "barriers_ev": {"electrons": 2.575, "holes": 0.034}, "r2scan_gap_at_one_k_point_ev": 1.086, "largest_force_left_ev_angstrom": 0.22, "structure_from_learned_potential": {"lattice_angstrom": [[9.567, 5.524, 0.0], [-9.567, 5.524, 0.0], [0.0, 0.0, 50.067]], "sites_fractional": [["Ga", 0.9997, 0.4993, 0.5594], ["Ga", 0.1633, 0.829, 0.558], ["Ga", 0.0034, 0.0015, 0.5605], ["Ga", 0.1647, 0.3349, 0.5615], ["Ga", 0.3314, 0.6631, 0.5625], ["Ga", 0.3488, 0.1605, 0.5607], ["Ga", 0.4933, 0.4968, 0.5644], ["Ga", 0.6609, 0.8362, 0.5641], ["Ga", 0.492, 0.0117, 0.5592], ["Ga", 0.665, 0.3343, 0.552], ["Ga", 0.8321, 0.671, 0.5598], ["Ga", 0.8335, 0.1665, 0.5584], ["N", 0.1646, 0.6631, 0.5474], ["N", 0.3231, 0.9919, 0.5444], ["N", 0.1763, 0.1696, 0.5504], ["N", 0.3317, 0.4975, 0.5481], ["N", 0.4967, 0.841, 0.5494], ["N", 0.4988, 0.3352, 0.5469], ["N", 0.6612, 0.6666, 0.5497], ["N", 0.8339, 0.999, 0.5485], ["N", 0.6671, 0.1674, 0.5463], ["N", 0.8331, 0.5033, 0.5475], ["N", 0.9976, 0.8334, 0.5464], ["N", 0.9995, 0.3328, 0.5464], ["Ga", 0.1678, 0.6666, 0.5085], ["Ga", 0.332, 0.9991, 0.5068], ["Ga", 0.1682, 0.1674, 0.5096], ["Ga", 0.3333, 0.4997, 0.5093], ["Ga", 0.4994, 0.8336, 0.5097], ["Ga", 0.497, 0.3341, 0.5076], ["Ga", 0.6647, 0.6665, 0.5099], ["Ga", 0.8328, 0.9982, 0.509], ["Ga", 0.6666, 0.1645, 0.5069], ["Ga", 0.8357, 0.5028, 0.5075], ["Ga", 0.0001, 0.8339, 0.508], ["Ga", 0.0009, 0.3335, 0.508], ["N", 0.0, 0.5, 0.4957], ["N", 0.1667, 0.8333, 0.4957], ["N", 0.0, 0.0, 0.4957], ["N", 0.1667, 0.3333, 0.4957], ["N", 0.3333, 0.6667, 0.4957], ["N", 0.3333, 0.1667, 0.4957], ["N", 0.5, 0.5, 0.4957], ["N", 0.6667, 0.8333, 0.4957], ["N", 0.5, 0.0, 0.4957], ["N", 0.6667, 0.3333, 0.4957], ["N", 0.8333, 0.6667, 0.4957], ["N", 0.8333, 0.1667, 0.4957], ["Ga", 0.0, 0.5, 0.4566], ["Ga", 0.1667, 0.8333, 0.4566], ["Ga", 0.0, 0.0, 0.4566], ["Ga", 0.1667, 0.3333, 0.4566], ["Ga", 0.3333, 0.6667, 0.4566], ["Ga", 0.3333, 0.1667, 0.4566], ["Ga", 0.5, 0.5, 0.4566], ["Ga", 0.6667, 0.8333, 0.4566], ["Ga", 0.5, 0.0, 0.4566], ["Ga", 0.6667, 0.3333, 0.4566], ["Ga", 0.8333, 0.6667, 0.4566], ["Ga", 0.8333, 0.1667, 0.4566], ["N", 0.1667, 0.6667, 0.4439], ["N", 0.3333, 1.0, 0.4439], ["N", 0.1667, 0.1667, 0.4439], ["N", 0.3333, 0.5, 0.4439], ["N", 0.5, 0.8333, 0.4439], ["N", 0.5, 0.3333, 0.4439], ["N", 0.6667, 0.6667, 0.4439], ["N", 0.8333, 1.0, 0.4439], ["N", 0.6667, 0.1667, 0.4439], ["N", 0.8333, 0.5, 0.4439], ["N", 0.0, 0.8333, 0.4439], ["N", 1.0, 0.3333, 0.4439], ["Ga", 0.1667, 0.6667, 0.4048], ["Ga", 0.3333, 1.0, 0.4048], ["Ga", 0.1667, 0.1667, 0.4048], ["Ga", 0.3333, 0.5, 0.4048], ["Ga", 0.5, 0.8333, 0.4048], ["Ga", 0.5, 0.3333, 0.4048], ["Ga", 0.6667, 0.6667, 0.4048], ["Ga", 0.8333, 1.0, 0.4048], ["Ga", 0.6667, 0.1667, 0.4048], ["Ga", 0.8333, 0.5, 0.4048], ["Ga", 0.0, 0.8333, 0.4048], ["Ga", 1.0, 0.3333, 0.4048], ["N", 0.0, 0.5, 0.392], ["N", 0.1667, 0.8333, 0.392], ["N", 0.0, 0.0, 0.392], ["N", 0.1667, 0.3333, 0.392], ["N", 0.3333, 0.6667, 0.392], ["N", 0.3333, 0.1667, 0.392], ["N", 0.5, 0.5, 0.392], ["N", 0.6667, 0.8333, 0.392], ["N", 0.5, 0.0, 0.392], ["N", 0.6667, 0.3333, 0.392], ["N", 0.8333, 0.6667, 0.392], ["N", 0.8333, 0.1667, 0.392], ["Ga", 0.0, 0.5, 0.3529], ["Ga", 0.1667, 0.8333, 0.3529], ["Ga", 0.0, 0.0, 0.3529], ["Ga", 0.1667, 0.3333, 0.3529], ["Ga", 0.3333, 0.6667, 0.3529], ["Ga", 0.3333, 0.1667, 0.3529], ["Ga", 0.5, 0.5, 0.3529], ["Ga", 0.6667, 0.8333, 0.3529], ["Ga", 0.5, 0.0, 0.3529], ["Ga", 0.6667, 0.3333, 0.3529], ["Ga", 0.8333, 0.6667, 0.3529], ["Ga", 0.8333, 0.1667, 0.3529], ["N", 0.1667, 0.6667, 0.3401], ["N", 0.3333, 1.0, 0.3401], ["N", 0.1667, 0.1667, 0.3401], ["N", 0.3333, 0.5, 0.3401], ["N", 0.5, 0.8333, 0.3401], ["N", 0.5, 0.3333, 0.3401], ["N", 0.6667, 0.6667, 0.3401], ["N", 0.8333, 1.0, 0.3401], ["N", 0.6667, 0.1667, 0.3401], ["N", 0.8333, 0.5, 0.3401], ["N", 0.0, 0.8333, 0.3401], ["N", 1.0, 0.3333, 0.3401], ["H", 0.3333, 1.0, 0.3197], ["H", 0.1667, 0.1667, 0.3197], ["H", 0.3333, 0.5, 0.3197], ["H", 0.5, 0.8333, 0.3197], ["H", 0.6667, 0.6667, 0.3197], ["H", 0.6667, 0.1667, 0.3197], ["H", 0.8333, 0.5, 0.3197], ["H", 0.0, 0.8333, 0.3197], ["H", 1.0, 0.3333, 0.3197], ["Ga", 0.007, 0.5006, 0.9972], ["Ga", 0.179, 0.8329, 0.0006], ["Ga", 0.9947, 0.9978, 0.0019], ["Ga", 0.1663, 0.3318, 0.0079], ["Ga", 0.3365, 0.6675, 0.9988], ["Ga", 0.3341, 0.1631, 0.9981], ["Ga", 0.4955, 0.4936, 0.9981], ["Ga", 0.6682, 0.8345, 0.0092], ["Ga", 0.5045, 0.0042, 0.003], ["Ga", 0.6719, 0.3368, 0.9956], ["Ga", 0.8382, 0.6686, 0.996], ["Ga", 0.8347, 0.1671, 0.9997], ["N", 0.1709, 0.6641, 0.013], ["N", 0.3366, 0.002, 0.0141], ["N", 0.1656, 0.1638, 0.0132], ["N", 0.3334, 0.5012, 0.0129], ["N", 0.4995, 0.8316, 0.0145], ["N", 0.5023, 0.3318, 0.0114], ["N", 0.6675, 0.6647, 0.0117], ["N", 0.8325, 0.0031, 0.0153], ["N", 0.6725, 0.1727, 0.0123], ["N", 0.8384, 0.5024, 0.0106], ["N", 0.0067, 0.8337, 0.0113], ["N", 0.9991, 0.3318, 0.0134], ["Ga", 0.1665, 0.6656, 0.0516], ["Ga", 0.3329, 0.0004, 0.0523], ["Ga", 0.1675, 0.1648, 0.0527], ["Ga", 0.3357, 0.5027, 0.0525], ["Ga", 0.4975, 0.8329, 0.0534], ["Ga", 0.5011, 0.3324, 0.0506], ["Ga", 0.6673, 0.6632, 0.052], ["Ga", 0.835, 0.0028, 0.0538], ["Ga", 0.668, 0.1692, 0.0514], ["Ga", 0.8337, 0.4998, 0.05], ["Ga", 0.0006, 0.8316, 0.051], ["Ga", 0.998, 0.334, 0.0526], ["N", 0.0, 0.5, 0.0647], ["N", 0.1667, 0.8333, 0.0647], ["N", 0.0, 0.0, 0.0647], ["N", 0.1667, 0.3333, 0.0647], ["N", 0.3333, 0.6667, 0.0647], ["N", 0.3333, 0.1667, 0.0647], ["N", 0.5, 0.5, 0.0647], ["N", 0.6667, 0.8333, 0.0647], ["N", 0.5, 0.0, 0.0647], ["N", 0.6667, 0.3333, 0.0647], ["N", 0.8333, 0.6667, 0.0647], ["N", 0.8333, 0.1667, 0.0647], ["Ga", 0.0, 0.5, 0.1037], ["Ga", 0.1667, 0.8333, 0.1037], ["Ga", 0.0, 0.0, 0.1037], ["Ga", 0.1667, 0.3333, 0.1037], ["Ga", 0.3333, 0.6667, 0.1037], ["Ga", 0.3333, 0.1667, 0.1037], ["Ga", 0.5, 0.5, 0.1037], ["Ga", 0.6667, 0.8333, 0.1037], ["Ga", 0.5, 0.0, 0.1037], ["Ga", 0.6667, 0.3333, 0.1037], ["Ga", 0.8333, 0.6667, 0.1037], ["Ga", 0.8333, 0.1667, 0.1037], ["N", 0.1667, 0.6667, 0.1165], ["N", 0.3333, 1.0, 0.1165], ["N", 0.1667, 0.1667, 0.1165], ["N", 0.3333, 0.5, 0.1165], ["N", 0.5, 0.8333, 0.1165], ["N", 0.5, 0.3333, 0.1165], ["N", 0.6667, 0.6667, 0.1165], ["N", 0.8333, 1.0, 0.1165], ["N", 0.6667, 0.1667, 0.1165], ["N", 0.8333, 0.5, 0.1165], ["N", 0.0, 0.8333, 0.1165], ["N", 1.0, 0.3333, 0.1165], ["Ga", 0.1667, 0.6667, 0.1556], ["Ga", 0.3333, 1.0, 0.1556], ["Ga", 0.1667, 0.1667, 0.1556], ["Ga", 0.3333, 0.5, 0.1556], ["Ga", 0.5, 0.8333, 0.1556], ["Ga", 0.5, 0.3333, 0.1556], ["Ga", 0.6667, 0.6667, 0.1556], ["Ga", 0.8333, 1.0, 0.1556], ["Ga", 0.6667, 0.1667, 0.1556], ["Ga", 0.8333, 0.5, 0.1556], ["Ga", 0.0, 0.8333, 0.1556], ["Ga", 1.0, 0.3333, 0.1556], ["N", 0.0, 0.5, 0.1684], ["N", 0.1667, 0.8333, 0.1684], ["N", 0.0, 0.0, 0.1684], ["N", 0.1667, 0.3333, 0.1684], ["N", 0.3333, 0.6667, 0.1684], ["N", 0.3333, 0.1667, 0.1684], ["N", 0.5, 0.5, 0.1684], ["N", 0.6667, 0.8333, 0.1684], ["N", 0.5, 0.0, 0.1684], ["N", 0.6667, 0.3333, 0.1684], ["N", 0.8333, 0.6667, 0.1684], ["N", 0.8333, 0.1667, 0.1684], ["Ga", 0.0, 0.5, 0.2075], ["Ga", 0.1667, 0.8333, 0.2075], ["Ga", 0.0, 0.0, 0.2075], ["Ga", 0.1667, 0.3333, 0.2075], ["Ga", 0.3333, 0.6667, 0.2075], ["Ga", 0.3333, 0.1667, 0.2075], ["Ga", 0.5, 0.5, 0.2075], ["Ga", 0.6667, 0.8333, 0.2075], ["Ga", 0.5, 0.0, 0.2075], ["Ga", 0.6667, 0.3333, 0.2075], ["Ga", 0.8333, 0.6667, 0.2075], ["Ga", 0.8333, 0.1667, 0.2075], ["N", 0.1667, 0.6667, 0.2203], ["N", 0.3333, 1.0, 0.2203], ["N", 0.1667, 0.1667, 0.2203], ["N", 0.3333, 0.5, 0.2203], ["N", 0.5, 0.8333, 0.2203], ["N", 0.5, 0.3333, 0.2203], ["N", 0.6667, 0.6667, 0.2203], ["N", 0.8333, 1.0, 0.2203], ["N", 0.6667, 0.1667, 0.2203], ["N", 0.8333, 0.5, 0.2203], ["N", 0.0, 0.8333, 0.2203], ["N", 1.0, 0.3333, 0.2203], ["H", 0.3333, 1.0, 0.2407], ["H", 0.1667, 0.1667, 0.2407], ["H", 0.3333, 0.5, 0.2407], ["H", 0.5, 0.8333, 0.2407], ["H", 0.6667, 0.6667, 0.2407], ["H", 0.6667, 0.1667, 0.2407], ["H", 0.8333, 0.5, 0.2407], ["H", 0.0, 0.8333, 0.2407], ["H", 1.0, 0.3333, 0.2407], ["Si", 0.9021, 0.0653, 0.9456], ["Si", 0.9584, 0.7476, 0.829], ["O", 0.036, 0.114, 0.7183], ["O", 0.7398, 0.4935, 0.6537], ["O", 0.8107, 0.4069, 0.8867], ["O", 0.5838, 0.0487, 0.6432], ["O", 0.6103, 0.4681, 0.8916], ["Sr", 0.9603, 0.7757, 0.7692], ["O", 0.0382, 0.4901, 0.9623], ["O", 0.507, 0.5025, 0.7883], ["Sr", 0.3178, 0.0003, 0.885], ["Sr", 0.5758, 0.8867, 0.883], ["O", 0.3847, 0.3771, 0.7436], ["O", 0.9285, 0.9687, 0.9676], ["O", 0.8196, 0.3533, 0.7762], ["O", 0.2551, 0.0351, 0.6801], ["O", 0.7454, 0.8813, 0.8543], ["O", 0.3735, 0.7042, 0.962], ["O", 0.4801, 0.4606, 0.5997], ["Sr", 0.3004, 0.2804, 0.698], ["O", 0.9433, 0.33, 0.6393], ["Si", 0.9314, 0.4129, 0.7515], ["O", 0.0962, 0.0812, 0.8636], ["O", 0.838, 0.3489, 0.7237], ["O", 0.584, 0.3542, 0.6965], ["O", 0.2912, 0.0576, 0.8372], ["Sr", 0.3733, 0.8983, 0.8173], ["O", 0.9053, 0.9752, 0.7635], ["O", 0.9358, 0.3187, 0.8486], ["Sr", 0.179, 0.4174, 0.9356], ["Sr", 0.6594, 0.1324, 0.9322], ["O", 0.8755, 0.6963, 0.5966], ["O", 0.9725, 0.4691, 0.5959], ["O", 0.3471, 0.8564, 0.7668], ["O", 0.3476, 0.4044, 0.9027], ["O", 0.2251, 0.8308, 0.9643], ["Si", 0.5807, 0.4099, 0.6665], ["O", 0.6273, 0.3318, 0.8472], ["O", 0.5046, 0.9798, 0.9672], ["O", 0.0739, 0.7011, 0.8219], ["Sr", 0.6295, 0.7152, 0.9447], ["O", 0.2565, 0.6522, 0.6516], ["O", 0.7458, 0.8363, 0.6604], ["O", 0.1584, 0.8391, 0.5953], ["O", 0.4519, 0.1265, 0.7837], ["Sr", 0.8352, 0.5636, 0.7091], ["O", 0.3213, 0.6426, 0.5977], ["Sr", 0.9875, 0.9574, 0.6752], ["Si", 0.1477, 0.0612, 0.8344], ["O", 0.3471, 0.7689, 0.7007], ["O", 0.0478, 0.1578, 0.9304], ["O", 0.0298, 0.8357, 0.6385], ["Sr", 0.2492, 0.1158, 0.6352], ["O", 0.1096, 0.3216, 0.5979], ["Sr", 0.578, 0.7319, 0.6959], ["Sr", 0.4419, 0.2972, 0.8167], ["O", 0.7712, 0.9536, 0.9275], ["Sr", 0.9958, 0.5906, 0.6406], ["Si", 0.0176, 0.8387, 0.6067], ["Si", 0.3586, 0.0094, 0.7612], ["O", 0.6533, 0.8439, 0.5999], ["O", 0.6773, 0.3339, 0.9591], ["Si", 0.9042, 0.9674, 0.731], ["O", 0.3545, 0.8347, 0.8626], ["O", 0.7575, 0.944, 0.7189], ["O", 0.0899, 0.826, 0.9045], ["Sr", 0.8472, 0.4438, 0.8199], ["Sr", 0.2958, 0.4646, 0.6318], ["O", 0.6664, 0.5514, 0.7442], ["Sr", 0.7768, 0.0192, 0.6322], ["Sr", 0.6723, 0.6606, 0.6263], ["O", 0.4642, 0.4927, 0.963], ["O", 0.6076, 0.9025, 0.8057], ["Sr", 0.6063, 0.302, 0.7477], ["O", 0.0452, 0.4166, 0.8953], ["O", 0.1353, 0.213, 0.6596], ["Sr", 0.1462, 0.2022, 0.7651], ["Si", 0.2257, 0.6368, 0.6837], ["O", 0.5067, 0.5072, 0.666], ["Sr", 0.6163, 0.6899, 0.8232], ["Si", 0.894, 0.3143, 0.8803], ["Sr", 0.1778, 0.3285, 0.8642], ["O", 0.8308, 0.1944, 0.595], ["O", 0.9154, 0.7096, 0.8595], ["Si", 0.6415, 0.347, 0.879], ["O", 0.8242, 0.6625, 0.8094], ["O", 0.1714, 0.1947, 0.8161], ["Si", 0.5158, 0.5253, 0.7559], ["O", 0.485, 0.2684, 0.6491], ["O", 0.2013, 0.9867, 0.758], ["Sr", 0.1038, 0.9389, 0.944], ["O", 0.303, 0.1392, 0.963], ["O", 0.4098, 0.8884, 0.9214], ["O", 0.4573, 0.1175, 0.5874], ["O", 0.0029, 0.5865, 0.7486], ["Sr", 0.4678, 0.3184, 0.936], ["O", 0.9347, 0.8393, 0.7206], ["O", 0.4965, 0.6589, 0.7468], ["Sr", 0.3903, 0.847, 0.6212], ["Sr", 0.1088, 0.67, 0.8734], ["Sr", 0.1883, 0.8684, 0.714], ["Si", 0.972, 0.3298, 0.6078], ["Sr", 0.9899, 0.2882, 0.6938], ["O", 0.0188, 0.9814, 0.5974], ["Sr", 0.9007, 0.8831, 0.8861], ["O", 0.4418, 0.0617, 0.7324], ["O", 0.0739, 0.6324, 0.6875], ["Sr", 0.6057, 0.9112, 0.7597], ["Sr", 0.4962, 0.0947, 0.6844], ["Sr", 0.8893, 0.533, 0.9348], ["Sr", 0.2547, 0.6114, 0.7454], ["Si", 0.488, 0.5142, 0.8859], ["O", 0.0562, 0.3741, 0.7534], ["O", 0.8325, 0.6792, 0.9599], ["O", 0.2178, 0.4951, 0.6958], ["O", 0.444, 0.4942, 0.8545], ["Si", 0.3718, 0.8476, 0.9521], ["O", 0.558, 0.6687, 0.8988], ["O", 0.5435, 0.2113, 0.8975], ["O", 0.7911, 0.1596, 0.8905], ["Sr", 0.8359, 0.0523, 0.8237], ["O", 0.0207, 0.9159, 0.8205], ["O", 0.8508, 0.1588, 0.9632], ["Sr", 0.6501, 0.2567, 0.6202]]}, "structure_after_r2scan": {"lattice_angstrom": [[9.567, 5.524, 0.0], [-9.567, 5.524, 0.0], [0.0, 0.0, 50.067]], "sites_fractional": [["Ga", 0.9993, 0.4989, 0.5598], ["Ga", 0.1632, 0.8293, 0.5584], ["Ga", 0.0033, 0.0012, 0.5608], ["Ga", 0.1644, 0.3351, 0.5617], ["Ga", 0.3322, 0.6639, 0.5629], ["Ga", 0.3487, 0.1614, 0.5607], ["Ga", 0.4941, 0.4973, 0.5643], ["Ga", 0.6623, 0.8361, 0.5643], ["Ga", 0.4923, 0.0121, 0.5595], ["Ga", 0.6643, 0.3337, 0.5529], ["Ga", 0.8319, 0.6709, 0.5598], ["Ga", 0.8334, 0.166, 0.5585], ["N", 0.1642, 0.6633, 0.5476], ["N", 0.3232, 0.9921, 0.5446], ["N", 0.1757, 0.1695, 0.5504], ["N", 0.3314, 0.4979, 0.5482], ["N", 0.4978, 0.8414, 0.5495], ["N", 0.4987, 0.335, 0.5467], ["N", 0.662, 0.667, 0.5493], ["N", 0.835, 0.9995, 0.5484], ["N", 0.6672, 0.1673, 0.5463], ["N", 0.8327, 0.5027, 0.5476], ["N", 0.9981, 0.8337, 0.5464], ["N", 0.9992, 0.3329, 0.5464], ["Ga", 0.1677, 0.6665, 0.5088], ["Ga", 0.3319, 0.9989, 0.5071], ["Ga", 0.1682, 0.1675, 0.5099], ["Ga", 0.3331, 0.4998, 0.5096], ["Ga", 0.4996, 0.8339, 0.51], ["Ga", 0.4974, 0.3344, 0.5079], ["Ga", 0.6649, 0.6667, 0.51], ["Ga", 0.833, 0.9983, 0.5092], ["Ga", 0.6667, 0.1648, 0.5072], ["Ga", 0.8355, 0.5026, 0.5078], ["Ga", 0.0001, 0.8339, 0.5082], ["Ga", 0.0009, 0.3336, 0.5082], ["N", 0.0, 0.5, 0.4957], ["N", 0.1667, 0.8333, 0.4957], ["N", 0.0, 0.0, 0.4957], ["N", 0.1667, 0.3333, 0.4957], ["N", 0.3333, 0.6667, 0.4957], ["N", 0.3333, 0.1667, 0.4957], ["N", 0.5, 0.5, 0.4957], ["N", 0.6667, 0.8333, 0.4957], ["N", 0.5, 0.0, 0.4957], ["N", 0.6667, 0.3333, 0.4957], ["N", 0.8333, 0.6667, 0.4957], ["N", 0.8333, 0.1667, 0.4957], ["Ga", 0.0, 0.5, 0.4566], ["Ga", 0.1667, 0.8333, 0.4566], ["Ga", 0.0, 0.0, 0.4566], ["Ga", 0.1667, 0.3333, 0.4566], ["Ga", 0.3333, 0.6667, 0.4566], ["Ga", 0.3333, 0.1667, 0.4566], ["Ga", 0.5, 0.5, 0.4566], ["Ga", 0.6667, 0.8333, 0.4566], ["Ga", 0.5, 0.0, 0.4566], ["Ga", 0.6667, 0.3333, 0.4566], ["Ga", 0.8333, 0.6667, 0.4566], ["Ga", 0.8333, 0.1667, 0.4566], ["N", 0.1667, 0.6667, 0.4439], ["N", 0.3333, 1.0, 0.4439], ["N", 0.1667, 0.1667, 0.4439], ["N", 0.3333, 0.5, 0.4439], ["N", 0.5, 0.8333, 0.4439], ["N", 0.5, 0.3333, 0.4439], ["N", 0.6667, 0.6667, 0.4439], ["N", 0.8333, 1.0, 0.4439], ["N", 0.6667, 0.1667, 0.4439], ["N", 0.8333, 0.5, 0.4439], ["N", 0.0, 0.8333, 0.4439], ["N", 1.0, 0.3333, 0.4439], ["Ga", 0.1667, 0.6667, 0.4048], ["Ga", 0.3333, 1.0, 0.4048], ["Ga", 0.1667, 0.1667, 0.4048], ["Ga", 0.3333, 0.5, 0.4048], ["Ga", 0.5, 0.8333, 0.4048], ["Ga", 0.5, 0.3333, 0.4048], ["Ga", 0.6667, 0.6667, 0.4048], ["Ga", 0.8333, 1.0, 0.4048], ["Ga", 0.6667, 0.1667, 0.4048], ["Ga", 0.8333, 0.5, 0.4048], ["Ga", 0.0, 0.8333, 0.4048], ["Ga", 1.0, 0.3333, 0.4048], ["N", 0.0, 0.5, 0.392], ["N", 0.1667, 0.8333, 0.392], ["N", 0.0, 0.0, 0.392], ["N", 0.1667, 0.3333, 0.392], ["N", 0.3333, 0.6667, 0.392], ["N", 0.3333, 0.1667, 0.392], ["N", 0.5, 0.5, 0.392], ["N", 0.6667, 0.8333, 0.392], ["N", 0.5, 0.0, 0.392], ["N", 0.6667, 0.3333, 0.392], ["N", 0.8333, 0.6667, 0.392], ["N", 0.8333, 0.1667, 0.392], ["Ga", 0.0, 0.5, 0.3529], ["Ga", 0.1667, 0.8333, 0.3529], ["Ga", 0.0, 0.0, 0.3529], ["Ga", 0.1667, 0.3333, 0.3529], ["Ga", 0.3333, 0.6667, 0.3529], ["Ga", 0.3333, 0.1667, 0.3529], ["Ga", 0.5, 0.5, 0.3529], ["Ga", 0.6667, 0.8333, 0.3529], ["Ga", 0.5, 0.0, 0.3529], ["Ga", 0.6667, 0.3333, 0.3529], ["Ga", 0.8333, 0.6667, 0.3529], ["Ga", 0.8333, 0.1667, 0.3529], ["N", 0.1667, 0.6667, 0.3401], ["N", 0.3333, 1.0, 0.3401], ["N", 0.1667, 0.1667, 0.3401], ["N", 0.3333, 0.5, 0.3401], ["N", 0.5, 0.8333, 0.3401], ["N", 0.5, 0.3333, 0.3401], ["N", 0.6667, 0.6667, 0.3401], ["N", 0.8333, 1.0, 0.3401], ["N", 0.6667, 0.1667, 0.3401], ["N", 0.8333, 0.5, 0.3401], ["N", 0.0, 0.8333, 0.3401], ["N", 1.0, 0.3333, 0.3401], ["H", 0.3333, 1.0, 0.3197], ["H", 0.1667, 0.1667, 0.3197], ["H", 0.3333, 0.5, 0.3197], ["H", 0.5, 0.8333, 0.3197], ["H", 0.6667, 0.6667, 0.3197], ["H", 0.6667, 0.1667, 0.3197], ["H", 0.8333, 0.5, 0.3197], ["H", 0.0, 0.8333, 0.3197], ["H", 1.0, 0.3333, 0.3197], ["Ga", 0.0078, 0.4993, 0.9972], ["Ga", 0.1792, 0.833, 0.0009], ["Ga", 0.9916, 0.9963, 0.0018], ["Ga", 0.166, 0.3334, 0.0072], ["Ga", 0.3359, 0.6679, 0.9983], ["Ga", 0.3305, 0.1614, 0.9975], ["Ga", 0.494, 0.4917, 0.998], ["Ga", 0.6684, 0.8347, 0.0083], ["Ga", 0.5047, 0.005, 0.0024], ["Ga", 0.6702, 0.3348, 0.995], ["Ga", 0.8382, 0.6663, 0.9961], ["Ga", 0.8347, 0.1677, 0.9995], ["N", 0.171, 0.6641, 0.0131], ["N", 0.337, 0.0028, 0.014], ["N", 0.1629, 0.1636, 0.0128], ["N", 0.3337, 0.5021, 0.0129], ["N", 0.5, 0.8325, 0.0142], ["N", 0.5001, 0.3296, 0.0113], ["N", 0.6672, 0.6642, 0.0114], ["N", 0.8318, 0.0038, 0.0155], ["N", 0.6725, 0.1722, 0.0123], ["N", 0.838, 0.5003, 0.0106], ["N", 0.0065, 0.834, 0.0114], ["N", 0.9982, 0.3309, 0.0136], ["Ga", 0.1666, 0.6655, 0.0515], ["Ga", 0.3333, 0.0008, 0.0521], ["Ga", 0.1672, 0.1649, 0.0523], ["Ga", 0.3356, 0.5027, 0.0522], ["Ga", 0.4977, 0.8332, 0.0529], ["Ga", 0.5008, 0.3318, 0.0503], ["Ga", 0.6672, 0.6634, 0.0516], ["Ga", 0.8346, 0.0028, 0.0536], ["Ga", 0.668, 0.1691, 0.0512], ["Ga", 0.8335, 0.4992, 0.0498], ["Ga", 0.0007, 0.8318, 0.0509], ["Ga", 0.9978, 0.3337, 0.0524], ["N", 0.0, 0.5, 0.0647], ["N", 0.1667, 0.8333, 0.0647], ["N", 0.0, 0.0, 0.0647], ["N", 0.1667, 0.3333, 0.0647], ["N", 0.3333, 0.6667, 0.0647], ["N", 0.3333, 0.1667, 0.0647], ["N", 0.5, 0.5, 0.0647], ["N", 0.6667, 0.8333, 0.0647], ["N", 0.5, 0.0, 0.0647], ["N", 0.6667, 0.3333, 0.0647], ["N", 0.8333, 0.6667, 0.0647], ["N", 0.8333, 0.1667, 0.0647], ["Ga", 0.0, 0.5, 0.1037], ["Ga", 0.1667, 0.8333, 0.1037], ["Ga", 0.0, 0.0, 0.1037], ["Ga", 0.1667, 0.3333, 0.1037], ["Ga", 0.3333, 0.6667, 0.1037], ["Ga", 0.3333, 0.1667, 0.1037], ["Ga", 0.5, 0.5, 0.1037], ["Ga", 0.6667, 0.8333, 0.1037], ["Ga", 0.5, 0.0, 0.1037], ["Ga", 0.6667, 0.3333, 0.1037], ["Ga", 0.8333, 0.6667, 0.1037], ["Ga", 0.8333, 0.1667, 0.1037], ["N", 0.1667, 0.6667, 0.1165], ["N", 0.3333, 1.0, 0.1165], ["N", 0.1667, 0.1667, 0.1165], ["N", 0.3333, 0.5, 0.1165], ["N", 0.5, 0.8333, 0.1165], ["N", 0.5, 0.3333, 0.1165], ["N", 0.6667, 0.6667, 0.1165], ["N", 0.8333, 1.0, 0.1165], ["N", 0.6667, 0.1667, 0.1165], ["N", 0.8333, 0.5, 0.1165], ["N", 0.0, 0.8333, 0.1165], ["N", 1.0, 0.3333, 0.1165], ["Ga", 0.1667, 0.6667, 0.1556], ["Ga", 0.3333, 1.0, 0.1556], ["Ga", 0.1667, 0.1667, 0.1556], ["Ga", 0.3333, 0.5, 0.1556], ["Ga", 0.5, 0.8333, 0.1556], ["Ga", 0.5, 0.3333, 0.1556], ["Ga", 0.6667, 0.6667, 0.1556], ["Ga", 0.8333, 1.0, 0.1556], ["Ga", 0.6667, 0.1667, 0.1556], ["Ga", 0.8333, 0.5, 0.1556], ["Ga", 0.0, 0.8333, 0.1556], ["Ga", 1.0, 0.3333, 0.1556], ["N", 0.0, 0.5, 0.1684], ["N", 0.1667, 0.8333, 0.1684], ["N", 0.0, 0.0, 0.1684], ["N", 0.1667, 0.3333, 0.1684], ["N", 0.3333, 0.6667, 0.1684], ["N", 0.3333, 0.1667, 0.1684], ["N", 0.5, 0.5, 0.1684], ["N", 0.6667, 0.8333, 0.1684], ["N", 0.5, 0.0, 0.1684], ["N", 0.6667, 0.3333, 0.1684], ["N", 0.8333, 0.6667, 0.1684], ["N", 0.8333, 0.1667, 0.1684], ["Ga", 0.0, 0.5, 0.2075], ["Ga", 0.1667, 0.8333, 0.2075], ["Ga", 0.0, 0.0, 0.2075], ["Ga", 0.1667, 0.3333, 0.2075], ["Ga", 0.3333, 0.6667, 0.2075], ["Ga", 0.3333, 0.1667, 0.2075], ["Ga", 0.5, 0.5, 0.2075], ["Ga", 0.6667, 0.8333, 0.2075], ["Ga", 0.5, 0.0, 0.2075], ["Ga", 0.6667, 0.3333, 0.2075], ["Ga", 0.8333, 0.6667, 0.2075], ["Ga", 0.8333, 0.1667, 0.2075], ["N", 0.1667, 0.6667, 0.2203], ["N", 0.3333, 1.0, 0.2203], ["N", 0.1667, 0.1667, 0.2203], ["N", 0.3333, 0.5, 0.2203], ["N", 0.5, 0.8333, 0.2203], ["N", 0.5, 0.3333, 0.2203], ["N", 0.6667, 0.6667, 0.2203], ["N", 0.8333, 1.0, 0.2203], ["N", 0.6667, 0.1667, 0.2203], ["N", 0.8333, 0.5, 0.2203], ["N", 0.0, 0.8333, 0.2203], ["N", 1.0, 0.3333, 0.2203], ["H", 0.3333, 1.0, 0.2407], ["H", 0.1667, 0.1667, 0.2407], ["H", 0.3333, 0.5, 0.2407], ["H", 0.5, 0.8333, 0.2407], ["H", 0.6667, 0.6667, 0.2407], ["H", 0.6667, 0.1667, 0.2407], ["H", 0.8333, 0.5, 0.2407], ["H", 0.0, 0.8333, 0.2407], ["H", 1.0, 0.3333, 0.2407], ["Si", 0.8849, 0.0494, 0.9459], ["Si", 0.9669, 0.7828, 0.8277], ["O", 0.0168, 0.1265, 0.7156], ["O", 0.7364, 0.4927, 0.6558], ["O", 0.7925, 0.4009, 0.8893], ["O", 0.5751, 0.046, 0.6437], ["O", 0.5873, 0.4529, 0.8898], ["Sr", 0.958, 0.8054, 0.7683], ["O", 0.0477, 0.4844, 0.9631], ["O", 0.5325, 0.4904, 0.784], ["Sr", 0.2911, 0.9837, 0.8865], ["Sr", 0.5188, 0.8384, 0.8833], ["O", 0.3509, 0.4138, 0.7439], ["O", 0.9082, 0.9531, 0.9683], ["O", 0.8037, 0.3755, 0.775], ["O", 0.2498, 0.0263, 0.6799], ["O", 0.7052, 0.8695, 0.8556], ["O", 0.3808, 0.7122, 0.9623], ["O", 0.4844, 0.464, 0.5994], ["Sr", 0.2916, 0.2992, 0.6974], ["O", 0.9371, 0.3254, 0.6394], ["Si", 0.9138, 0.4354, 0.7501], ["O", 0.0312, 0.1047, 0.8532], ["O", 0.8159, 0.3691, 0.7231], ["O", 0.5634, 0.35, 0.6971], ["O", 0.266, 0.0856, 0.8437], ["Sr", 0.3478, 0.9065, 0.8167], ["O", 0.8956, 0.9902, 0.7613], ["O", 0.94, 0.3675, 0.8486], ["Sr", 0.1593, 0.3857, 0.9332], ["Sr", 0.6578, 0.131, 0.9296], ["O", 0.8739, 0.6946, 0.5964], ["O", 0.9685, 0.4661, 0.5962], ["O", 0.3189, 0.8632, 0.7664], ["O", 0.3197, 0.3765, 0.8986], ["O", 0.2242, 0.8305, 0.9649], ["Si", 0.5728, 0.4078, 0.6668], ["O", 0.6257, 0.3248, 0.8468], ["O", 0.5034, 0.9877, 0.9665], ["O", 0.0609, 0.71, 0.8208], ["Sr", 0.6291, 0.7016, 0.9439], ["O", 0.2486, 0.6499, 0.6519], ["O", 0.7469, 0.836, 0.6614], ["O", 0.1577, 0.8392, 0.5957], ["O", 0.427, 0.1303, 0.7849], ["Sr", 0.8207, 0.5803, 0.7069], ["O", 0.3228, 0.6466, 0.598], ["Sr", 0.9965, 0.9748, 0.6743], ["Si", 0.1311, 0.0876, 0.8312], ["O", 0.3366, 0.7632, 0.7019], ["O", 0.0239, 0.1225, 0.9279], ["O", 0.0232, 0.8303, 0.6387], ["Sr", 0.2572, 0.1092, 0.6347], ["O", 0.109, 0.324, 0.5978], ["Sr", 0.588, 0.7325, 0.6984], ["Sr", 0.4382, 0.3057, 0.8175], ["O", 0.7463, 0.9468, 0.9287], ["Sr", 0.9905, 0.5866, 0.6413], ["Si", 0.0153, 0.8366, 0.607], ["Si", 0.3443, 0.0214, 0.7606], ["O", 0.6602, 0.8445, 0.5999], ["O", 0.6701, 0.3263, 0.9588], ["Si", 0.8864, 0.9808, 0.7289], ["O", 0.3208, 0.8225, 0.8617], ["O", 0.7366, 0.9591, 0.7191], ["O", 0.0702, 0.7804, 0.9095], ["Sr", 0.8342, 0.4709, 0.8173], ["Sr", 0.294, 0.4608, 0.6327], ["O", 0.6288, 0.5734, 0.7344], ["Sr", 0.7687, 0.0167, 0.6335], ["Sr", 0.673, 0.6611, 0.6273], ["O", 0.4615, 0.4847, 0.9629], ["O", 0.5814, 0.9248, 0.8076], ["Sr", 0.5889, 0.3226, 0.7484], ["O", 0.0315, 0.4166, 0.8972], ["O", 0.1552, 0.2211, 0.6562], ["Sr", 0.1282, 0.2128, 0.7638], ["Si", 0.2202, 0.6321, 0.684], ["O", 0.5024, 0.5078, 0.6653], ["Sr", 0.6045, 0.7109, 0.8186], ["Si", 0.8885, 0.3272, 0.8796], ["Sr", 0.1698, 0.3554, 0.8576], ["O", 0.8295, 0.1906, 0.5952], ["O", 0.9572, 0.7895, 0.8595], ["Si", 0.6256, 0.3348, 0.8787], ["O", 0.8209, 0.6934, 0.8115], ["O", 0.1849, 0.2266, 0.8123], ["Si", 0.5019, 0.5422, 0.7555], ["O", 0.4864, 0.2687, 0.6486], ["O", 0.1944, 0.0105, 0.7537], ["Sr", 0.0843, 0.9191, 0.9446], ["O", 0.2874, 0.1345, 0.9628], ["O", 0.4021, 0.8906, 0.9213], ["O", 0.4601, 0.1208, 0.5874], ["O", 0.9869, 0.6081, 0.7473], ["Sr", 0.4612, 0.3092, 0.9354], ["O", 0.9149, 0.8516, 0.7186], ["O", 0.4897, 0.6842, 0.7579], ["Sr", 0.3797, 0.8447, 0.6227], ["Sr", 0.0808, 0.6606, 0.8704], ["Sr", 0.1778, 0.8603, 0.7143], ["Si", 0.9694, 0.3269, 0.608], ["Sr", 0.9714, 0.3094, 0.6979], ["O", 0.0188, 0.9799, 0.5974], ["Sr", 0.887, 0.9278, 0.8849], ["O", 0.447, 0.0746, 0.7341], ["O", 0.0644, 0.6186, 0.6881], ["Sr", 0.5915, 0.9397, 0.7607], ["Sr", 0.4919, 0.0968, 0.6859], ["Sr", 0.917, 0.5485, 0.9332], ["Sr", 0.2496, 0.6139, 0.7458], ["Si", 0.4646, 0.4975, 0.8846], ["O", 0.0334, 0.3894, 0.7504], ["O", 0.8395, 0.6763, 0.9602], ["O", 0.2153, 0.4903, 0.695], ["O", 0.435, 0.5045, 0.8529], ["Si", 0.3713, 0.8505, 0.9522], ["O", 0.522, 0.6405, 0.9014], ["O", 0.5273, 0.1964, 0.8963], ["O", 0.7932, 0.1621, 0.8842], ["Sr", 0.782, 0.0787, 0.8341], ["O", 0.0399, 0.942, 0.8136], ["O", 0.8553, 0.1605, 0.9628], ["Sr", 0.6516, 0.2566, 0.6212]]}, "definitions": "The barrier for holes is the channel's valence edge less the insulator's, and that for electrons is the insulator's conduction edge less the channel's. By our own rule, the glass's valence edge passes over one filled level for every 20 anions, which in oxides usually puts it 0.2 to 0.7 eV under the highest, and with nitrogen can put it further. Its conduction edge passes over up to as many empty levels that are spread over fewer than ten atoms.", "run_times": ["r²SCAN and HSE06 on the channel's crystal (4 atoms): 11 s on 16 vCPUs (Intel Xeon).", "melt, quench and vibrations of the glass with PET-MAD, 6 runs (106 atoms): 1,825 to 1,887 s each on 4 vCPUs (AMD EPYC).", "r²SCAN relaxation of the glass in the DFT code, 6 runs (106 atoms): 138 to 912 s each on 16 vCPUs (AMD EPYC, Intel Xeon).", "levels of the glass in the DFT code, once with HSE06 and twice with dielectric-dependent PBE0, 6 runs (106 atoms): 237 to 476 s each on 16 vCPUs (AMD EPYC, Intel Xeon).", "melt and quench of the insulator on the channel with PET-MAD, 10 runs (292 atoms): 533 to 1,577 s each on 16 vCPUs (AMD EPYC, Intel Xeon).", "r²SCAN relaxation of the stack in the DFT code, 10 runs (382 atoms): 424 to 1,508 s each on 16 vCPUs (AMD EPYC, Intel Xeon)."]}